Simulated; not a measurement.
{"series": "Wet etching of In(OH)₂(H₂O)–AsH₂, with 2 further water molecules", "what_changes": "the etchant", "about": "These values are gathered from the members' own records, and the series may have further members that aren't given here. A pair of members is compared in the methods that have both. The methods disagree on it if two put it in opposite orders, each by more than any stated margin, and it's otherwise too close to tell if one is within that margin. Signs are counted likewise. A percentage is null where the mean size is within the margin. Agreement between methods doesn't show that they're right.", "quantities": [{"quantity": "the free-energy barrier at 25 °C, in kJ/mol, as the largest rise from the separate reactants, their complex or an intermediate", "methods_and_checks": ["Each cluster is a free molecule, whose name gives the bond that breaks after a dash, or as atoms 1 and 2 of its SMILES, and one step's rate isn't a film's etch rate. The functionals' values are def2-TZVPD single points by PySCF 2.15.1, in SMD water unless another continuum is named, on B3LYP-D4's structures, which a learned potential proposed, and with B3LYP-D4's vibrations. Any CCSD(T) is Psi4 1.11's DLPNO, with MP2's correction to the basis limit and ωB97M-V's solvation. The separate reactants are the cluster alone, and the etchant with its waters, each at 1 mol/L but for water, which is pure. Every method's barrier is along the path whose top is the lowest found by ωB97M-V, though it may start from a minimum beside that path, and every method's highest free energy is on that same path, which needn't be the lowest by the other methods. These calculations missed their check against measurements. ωB97M-V's barriers are 13 kJ/mol (17%) off on average for molecules in water, and order 49 of 53 clearly different pairs rightly, but its differences are about as far off as the measured ones are large. Against films' etch rates it's 27 kJ/mol (30%) off for Si, Ge and their compounds, and 44 (54%) too low for metals' oxides. It orders only 24 of 35 clear pairs of films rightly, and wrongly makes nitride faster than silica in dilute HF, and Ge slower than Si in H₂O₂.", "A metal starts with at most four neighbours here, fewer than it has in many solids, and so may react far more easily than its film. Its levels include its uptake of water, which is taken to be fast, so they aren't like for like with a nonmetal's. It can take up only the case's own few waters, which it shares with any second metal, so it may still have too few.", {"for": ["OH⁻", "H₃O⁺ (hydrolysis)"], "about": "Water's own path also runs in such a bath, so a barrier above water's doesn't mean that this etchant slows the step."}, {"for": ["H₂O₂, as an oxidant"], "about": "In our oxidations by peroxides, ωB97M-V is on average 14 kJ/mol (about 12% of the barrier) above CCSD(T) at 100 highest saddles whose O–O is over 1.7 Å, by up to 49, but on average level with it at 292 shorter ones. So a barrier with a long O–O is probably too high, and its choice between two mechanisms with unlike O–O lengths is unreliable."}, {"for": ["H₂O₂, as an oxidant"], "about": "The products' complex is the lowest oxidised form that was found, which may lie further steps beyond the last saddle."}], "members": [{"member": "water", "note": "Hydrolysis.", "ωB97M-V": 105.1, "PBE0-D3(BJ)": 96.7, "r²SCAN-D4": 93.4, "LC-ωPBE-D3(BJ)": 88.0, "ωB97M-V in C-PCM": 123.2}, {"member": "OH⁻", "note": "Hydrolysis. Its record lists a doubt.", "ωB97M-V": 111.7, "PBE0-D3(BJ)": 117.7, "r²SCAN-D4": 106.0, "LC-ωPBE-D3(BJ)": 109.3, "ωB97M-V in C-PCM": 110.0}, {"member": "H₃O⁺ (hydrolysis)", "note": "Hydrolysis.", "ωB97M-V": 104.5, "PBE0-D3(BJ)": 86.5, "r²SCAN-D4": 90.9, "LC-ωPBE-D3(BJ)": 81.9, "ωB97M-V in C-PCM": 124.3}, {"member": "HF", "note": "Binding first.", "ωB97M-V": 102.6, "PBE0-D3(BJ)": 93.9, "r²SCAN-D4": 91.1, "LC-ωPBE-D3(BJ)": 84.1, "ωB97M-V in C-PCM": 119.4}, {"member": "H₂O₂, as an oxidant", "note": "Oxidation in several steps.", "ωB97M-V": 125.4, "r²SCAN-D4": 73.4, "LC-ωPBE-D3(BJ)": 153.5, "ωB97M-V in C-PCM": 121.8}]}, {"quantity": "the path's highest free energy above the separate reactants at 25 °C, in kJ/mol", "methods_and_checks": ["Each cluster is a free molecule, whose name gives the bond that breaks after a dash, or as atoms 1 and 2 of its SMILES, and one step's rate isn't a film's etch rate. The functionals' values are def2-TZVPD single points by PySCF 2.15.1, in SMD water unless another continuum is named, on B3LYP-D4's structures, which a learned potential proposed, and with B3LYP-D4's vibrations. Any CCSD(T) is Psi4 1.11's DLPNO, with MP2's correction to the basis limit and ωB97M-V's solvation. The separate reactants are the cluster alone, and the etchant with its waters, each at 1 mol/L but for water, which is pure. Every method's barrier is along the path whose top is the lowest found by ωB97M-V, though it may start from a minimum beside that path, and every method's highest free energy is on that same path, which needn't be the lowest by the other methods. These calculations missed their check against measurements. ωB97M-V's barriers are 13 kJ/mol (17%) off on average for molecules in water, and order 49 of 53 clearly different pairs rightly, but its differences are about as far off as the measured ones are large. Against films' etch rates it's 27 kJ/mol (30%) off for Si, Ge and their compounds, and 44 (54%) too low for metals' oxides. It orders only 24 of 35 clear pairs of films rightly, and wrongly makes nitride faster than silica in dilute HF, and Ge slower than Si in H₂O₂.", "A metal starts with at most four neighbours here, fewer than it has in many solids, and so may react far more easily than its film. Its levels include its uptake of water, which is taken to be fast, so they aren't like for like with a nonmetal's. It can take up only the case's own few waters, which it shares with any second metal, so it may still have too few.", {"for": ["OH⁻", "H₃O⁺ (hydrolysis)"], "about": "Water's own path also runs in such a bath, so a barrier above water's doesn't mean that this etchant slows the step."}, {"for": ["H₂O₂, as an oxidant"], "about": "In our oxidations by peroxides, ωB97M-V is on average 14 kJ/mol (about 12% of the barrier) above CCSD(T) at 100 highest saddles whose O–O is over 1.7 Å, by up to 49, but on average level with it at 292 shorter ones. So a barrier with a long O–O is probably too high, and its choice between two mechanisms with unlike O–O lengths is unreliable."}, {"for": ["H₂O₂, as an oxidant"], "about": "The products' complex is the lowest oxidised form that was found, which may lie further steps beyond the last saddle."}], "members": [{"member": "water", "ωB97M-V": 102.6, "PBE0-D3(BJ)": 83.5, "r²SCAN-D4": 78.1, "LC-ωPBE-D3(BJ)": 85.2, "ωB97M-V in C-PCM": 106.4}, {"member": "OH⁻", "ωB97M-V": 67.5, "PBE0-D3(BJ)": 70.9, "r²SCAN-D4": 56.9, "LC-ωPBE-D3(BJ)": 66.7, "ωB97M-V in C-PCM": 36.4}, {"member": "H₃O⁺ (hydrolysis)", "ωB97M-V": 52.2, "PBE0-D3(BJ)": 36.3, "r²SCAN-D4": 38.0, "LC-ωPBE-D3(BJ)": 35.8, "ωB97M-V in C-PCM": 57.6}, {"member": "HF", "ωB97M-V": 69.6, "PBE0-D3(BJ)": 56.0, "r²SCAN-D4": 49.4, "LC-ωPBE-D3(BJ)": 53.9, "ωB97M-V in C-PCM": 80.6}, {"member": "H₂O₂, as an oxidant", "ωB97M-V": 123.0, "r²SCAN-D4": 54.8, "LC-ωPBE-D3(BJ)": 152.2, "ωB97M-V in C-PCM": 109.8}]}, {"quantity": "the free energy of the whole reaction with the neutral reagent, between separate molecules with no explicit water at 25 °C, in kJ/mol", "methods_and_checks": ["Each cluster is a free molecule, whose name gives the bond that breaks after a dash, or as atoms 1 and 2 of its SMILES, and one step's rate isn't a film's etch rate. The functionals' values are def2-TZVPD single points by PySCF 2.15.1, in SMD water unless another continuum is named, on B3LYP-D4's structures, which a learned potential proposed, and with B3LYP-D4's vibrations. Any CCSD(T) is Psi4 1.11's DLPNO, with MP2's correction to the basis limit and ωB97M-V's solvation. The separate reactants are the cluster alone, and the etchant with its waters, each at 1 mol/L but for water, which is pure.", "Against eight measured equilibria, ωB97M-V's net reactions are 28 kJ/mol (109%) too favourable for the four in which HF replaces a borate's OH, and 6 (47%) off on average for the rest.", {"for": ["HF"], "about": "Against the NBS tables (Wagman et al., J. Phys. Chem. Ref. Data 11, Suppl. 2, 1982), ωB97M-V in SMD hydrates a lone HF 14 kJ/mol (43%) too weakly, and a water 4 kJ/mol (16%) too strongly, which by itself makes the side with HF too high."}], "members": [{"member": "water", "ωB97M-V": 39.3, "PBE0-D3(BJ)": 50.1, "r²SCAN-D4": 41.3, "LC-ωPBE-D3(BJ)": 35.0, "CCSD(T)": 39.5, "ωB97M-V in C-PCM": 41.1}, {"member": "HF", "ωB97M-V": -2.2, "PBE0-D3(BJ)": 9.6, "r²SCAN-D4": -1.9, "LC-ωPBE-D3(BJ)": -8.7, "CCSD(T)": 0.4, "ωB97M-V in C-PCM": 1.5}, {"member": "H₂O₂, as an oxidant", "note": "The form of [OH][In]([OH])(<-[OH2])[O][AsH2] that is used has OH(As)(In) and OH(In) in place of the named form's O(As)(In) and OH₂(In), since none was found that is clearly lower by ωB97M-V.", "ωB97M-V": -264.9, "PBE0-D3(BJ)": -246.2, "r²SCAN-D4": -252.5, "LC-ωPBE-D3(BJ)": -268.7, "CCSD(T)": -273.3, "ωB97M-V in C-PCM": -247.3}], "agreement": {"margin": 4.0, "all methods": {"on_each_member's_sign": {"agree": 2, "disagree": 1}, "on_each_pair's_order": {"agree": 3, "disagree": 0}}, "PBE0-D3(BJ) against ωB97M-V": {"on_each_member's_sign": {"agree": 2, "disagree": 0, "too_close_to_tell": 1}, "on_each_pair's_order": {"agree": 3, "disagree": 0}, "mean_difference": 13.8, "mean_absolute_difference_as_percent_of_the_mean_size": 13.5, "mean_absolute_difference_in_changes_between_members_as_percent_of_their_mean_size": 2.6}, "r²SCAN-D4 against ωB97M-V": {"on_each_member's_sign": {"agree": 2, "disagree": 0, "too_close_to_tell": 1}, "on_each_pair's_order": {"agree": 3, "disagree": 0}, "mean_difference": 4.9, "mean_absolute_difference_as_percent_of_the_mean_size": 4.8, "mean_absolute_difference_in_changes_between_members_as_percent_of_their_mean_size": 4.0}, "LC-ωPBE-D3(BJ) against ωB97M-V": {"on_each_member's_sign": {"agree": 2, "disagree": 0, "too_close_to_tell": 1}, "on_each_pair's_order": {"agree": 3, "disagree": 0}, "mean_difference": -4.87, "mean_absolute_difference_as_percent_of_the_mean_size": 4.8, "mean_absolute_difference_in_changes_between_members_as_percent_of_their_mean_size": 0.9}, "CCSD(T) against ωB97M-V": {"on_each_member's_sign": {"agree": 2, "disagree": 0, "too_close_to_tell": 1}, "on_each_pair's_order": {"agree": 3, "disagree": 0}, "mean_difference": -1.87, "mean_absolute_difference_as_percent_of_the_mean_size": 3.7, "mean_absolute_difference_in_changes_between_members_as_percent_of_their_mean_size": 3.6}, "ωB97M-V in C-PCM against ωB97M-V": {"on_each_member's_sign": {"agree": 2, "disagree": 0, "too_close_to_tell": 1}, "on_each_pair's_order": {"agree": 3, "disagree": 0}, "mean_difference": 7.7, "mean_absolute_difference_as_percent_of_the_mean_size": 7.5, "mean_absolute_difference_in_changes_between_members_as_percent_of_their_mean_size": 5.2}}}]}